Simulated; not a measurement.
{"formula": "Ti3TaN2", "space_group": "Cmcm", "property": "orbital make-up of the electronic states", "method": {"name": "r²SCAN, with Löwdin's projections of the states", "program": "our DFT code", "known_error": "In our tests on 61 crystals, our DFT code and VASP agreed within 0.05 eV on a centre and 1 point on a share nine times in ten, but another choice of orbitals often changes a share by 10 to 60% of itself, and typically moves a centre by 0.1 eV, or by 0.3 for an early metal's d and 0.7 for a metal's p."}, "notes": ["Our DFT code projects the states on free atoms' orbitals, made orthogonal by Löwdin's method, and our own script averages over energy, so counts and shares are approximate.", "A shell's centre is the mean energy of the middle 80% of its filled states, over all its element's atoms, and its marks are the means around their 10% and 90% points. Its count includes its share of the bonds, so a formally empty shell has one too.", "What a shell has below the lowest energy that is counted, as in the 2s bands of N, O and F, is left out, so its count can be short.", "Energies are from the Fermi level, and states are counted down to −12 eV. A shell may have gaps between its marks, so its centre is a mean and needn't be a level. Weight in a distant band can pull a mark far out, and the centre too.", "Densities of states are of both spins, and are converged to about 5%, except beside narrow peaks and in dips. Those at the Fermi level are averaged over about 0.1 eV, so beside a steep edge they take in its tail.", "The rest of the states lies in shells that aren't named, such as most elements' outer s, or in no orbital, as between the atoms. Most metals' empty p shells aren't projected on, so their neighbours' counts and shares take in part of that weight.", "These states are calculated without spin–orbit coupling, which would split Ta 5d."], "structure": {"cell": {"a": 6.987, "b": 7.094, "c": 6.086}, "sites": [["Ti", "4c", 0, 0.2078, 0.25], ["Ti", "8e", 0.2976, 0, 0], ["Ta", "4c", 0, 0.795, 0.25], ["N", "4a", 0, 0, 0], ["N", "4c", 0, 0.4983, 0.25]], "relaxed_in": "r²SCAN", "starting_structure": "a calculated one from the Alexandria database"}, "values": {"filled_shells": {"Ti 3d": {"electrons_per_atom": 2.8, "centre_eV": -2.28, "lower_mark_eV": -6.1, "upper_mark_eV": -0.5}, "Ta 5d": {"electrons_per_atom": 3.7, "centre_eV": -2.89, "lower_mark_eV": -6.6, "upper_mark_eV": -0.7}, "N 2p": {"electrons_per_atom": 4.1, "centre_eV": -5.84, "lower_mark_eV": -7.1, "upper_mark_eV": -4.4}}, "states_at_the_fermi_level_per_eV_per_atom": 0.4, "mean_states_per_eV_per_atom_in_ranges_from_the_fermi_level": {"−1.5 to 0 eV": 0.52, "−0.3 to 0 eV": 0.4, "0 to 0.3 eV": 0.48, "0 to 1.5 eV": 0.68}, "shares_at_the_fermi_level_percent": {"Ti 3d": 70, "Ta 5d": 19, "N 2p": 5, "the rest": 6}, "states_at_the_fermi_level_per_eV_per_atom_of_its_element": {"Ti 3d": 0.56, "Ta 5d": 0.46, "N 2p": 0.061}}, "ground_state": {"method": "r²SCAN", "program": "our DFT code", "energy_above_hull_meV_per_atom": 64, "magnetic_order": "none"}, "notes_on_the_results": {"notes": ["Within 1.5 eV of the Fermi level the density of states, per eV and atom and averaged over about 0.1 eV, is highest (0.94) at +0.70 eV. Within 1.5 eV of the Fermi level it is lowest (0.39) at −0.10 eV."]}, "run_times": {"this_property": ["Our DFT code, r²SCAN single point with density of states (12 atoms, 294 k-points, 1,859-point k-mesh for the density of states): 20 s on 16 vCPUs (AMD EPYC)."]}}